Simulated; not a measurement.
{"formula": "CsNdO2", "space_group": "P6_3/mmc", "property": "lattice thermal conductivity", "of": {"temperature_K": 300}, "method": {"name": "the phonons' Boltzmann equation with three-phonon, four-phonon and isotope scattering, and wave-like tunnelling between branches, on forces from r²SCAN", "program": "Our DFT code, phono3py 4.13 and FourPhonon 1.3, with our own scripts for the force constants", "known_error": "In our test of r²SCAN near 300 K on 44 crystals that are bonded in three dimensions, it lay typically 13% above single crystals' measured values and 50% above polycrystals', and one in ten was off by a factor of 2."}, "notes": ["The conductivity is a mean over directions, for the perfect lattice as it is at 0 K, whether or not that survives to this temperature.", "The force constants were fitted to the forces in 78 randomly displaced supercells, with Born charges found by perturbation theory in our DFT code with r²SCAN.", "The strongest bonds set the cubic forces' share, which says little of a loosely held atom.", "The carriers' medians are weighted by the heat that each mode carries, and that of the free path needn't be the product of the other two. These medians follow whichever modes still carry the heat, so more scattering can raise them.", "Branches are counted from the lowest at each wavevector.", "The phonons' mesh has 1,445 wavevectors, and a listed mode's share of the heat is that of all its equivalent wavevectors together. The modes nearest Γ also stand for the longer waves that the mesh misses, so their shares, and those of the lowest frequencies, depend on the mesh.", "Tunnelling between branches is in the conductivity, and is left out of the shares of the heat and of the medians.", "The 4f levels of Nd, which scatter phonons and hold heat in a real crystal, are left out.", "Wavevectors q are in the reciprocal axes of the conventional cell.", "Our tests of these vibrations against measurement had no crystal with a partly filled 4f shell in the core.", "The remaining notes are on the crystal's structure and ground state.", "Nd is calculated as trivalent, with its 4f electrons held in the core, so their moment and levels are left out. Its PAW file is pslibrary's, regenerated with an added f projector that was set by agreement with VASP.", "The gap in r²SCAN is usually too narrow, but the 4f levels that are left out, above all Pr's and Tb's, can really lie inside a wide gap, and make the real one narrower still."], "caution": "Some of these results are doubtful; see the notes after them.", "structure": {"cell": {"a": 3.684, "c": 13.791}, "sites": [["Cs", "2c", "1/3", "2/3", 0.25], ["Nd", "2a", 0, 0, 0], ["O", "4f", "1/3", "2/3", 0.5855]], "relaxed_in": "r²SCAN", "starting_structure": "a measured one from the Crystallography Open Database"}, "values": {"conductivity_W_per_m_K": 5.4, "conductivity_by_axis_W_per_m_K": {"a": 6.2, "b": 6.2, "c": 3.8}, "isotopically_pure_conductivity_W_per_m_K": 5.5, "conductivity_in_100_nm_grains_W_per_m_K": 4.1, "conductivity_by_axis_within_one_100_nm_grain_W_per_m_K": {"a": 4.9, "b": 4.9, "c": 2.6}, "frequency_below_which_heat_is_carried_in_100_nm_grains_cm-1": {"50%": 80, "90%": 164}, "percent_of_heat_by_the_lowest_three_branches_in_100_nm_grains": 29, "lattice_thermal_diffusivity_mm2_per_s": 2.9, "isochoric_heat_capacity_MJ_per_m3_K": 1.84, "heat_carriers": {"median_free_path_nm": 17, "median_speed_km_per_s": 2.4, "median_lifetime_ps": 8.2, "percent_of_heat_capacity_that_carries_half_the_heat": 3.8}, "frequency_below_which_heat_is_carried_cm-1": {"50%": 68, "90%": 149}, "percent_of_heat_by_frequency_cm-1": {"0 to 25": 13, "25 to 50": 23, "50 to 75": 20, "75 to 100": 22, "100 to 125": 8, "125 to 150": 6, "150 to 175": 3, "175 to 200": 1, "200 to 225": 0, "225 to 250": 1, "over 250": 5}, "percent_of_heat_by_branch": {"1": 13, "2": 13, "3": 13, "4": 10, "5": 7, "6": 5, "7 to 24": 40}, "modes_that_carry_the_most_heat": [{"branch": 2, "at": "q = (1/17, 0, 1/5)", "equivalent_wavevectors": 12, "frequency_cm-1": 21, "speed_km_per_s": 3.1, "lifetime_ps": 65, "percent_of_heat": 3.8}, {"branch": 3, "at": "q = (1/17, 0, 1/5)", "equivalent_wavevectors": 12, "frequency_cm-1": 33, "speed_km_per_s": 4.2, "lifetime_ps": 29, "percent_of_heat": 3.3}, {"branch": 3, "at": "q = (1/17, 0, 0)", "equivalent_wavevectors": 6, "frequency_cm-1": 31, "speed_km_per_s": 4.6, "lifetime_ps": 32, "percent_of_heat": 2.7}, {"branch": 2, "at": "q = (1/17, 0, 0)", "equivalent_wavevectors": 6, "frequency_cm-1": 18, "speed_km_per_s": 2.8, "lifetime_ps": 73, "percent_of_heat": 2.2}, {"branch": 1, "at": "q = (1/17, 0, 1/5)", "equivalent_wavevectors": 12, "frequency_cm-1": 20, "speed_km_per_s": 2.6, "lifetime_ps": 50, "percent_of_heat": 2.2}, {"branch": 3, "at": "q = (0, 0, 1/5)", "equivalent_wavevectors": 2, "frequency_cm-1": 21, "speed_km_per_s": 4.4, "lifetime_ps": 84, "percent_of_heat": 1.7}, {"branch": 10, "at": "q = (2/17, 1/17, 1/5)", "equivalent_wavevectors": 24, "frequency_cm-1": 99, "speed_km_per_s": 4.3, "lifetime_ps": 7.7, "percent_of_heat": 1.3}, {"branch": 3, "at": "q = (1/17, 0, 2/5)", "equivalent_wavevectors": 12, "frequency_cm-1": 31, "speed_km_per_s": 3.0, "lifetime_ps": 29, "percent_of_heat": 1.2}], "heat_capacity_weighted_anharmonic_linewidth_percent_of_frequency": 2.7, "cubic_forces_at_classical_thermal_displacements_percent_of_harmonic": 19, "four_phonon_percent_of_heat_carrying_phonons_scattering": 11, "tunnelling_percent_of_conductivity": 3}, "ground_state": {"method": "r²SCAN", "program": "our DFT code", "energy_above_hull_meV_per_atom": 0, "magnetic_order_without_4f_moments": "none"}, "notes_on_the_results": {"notes": ["The conductivity would be 15% higher without four-phonon scattering, and 3% lower in the relaxation-time approximation.", "Our own correction for the longest sound waves, which phono3py's mesh samples poorly, gives 7% of the conductivity.", "The grains' walls are taken to scatter every phonon. The conductivity in grains includes 0.17 W/(m K) of tunnelling, which was calculated again with the walls' scattering added to the modes' widths. The values by axis within one grain include tunnelling.", "Tunnelling isn't calculated again for the mean values without four-phonon scattering and with one isotope of each element, but is held at 0.17 W/(m K).", "By the fitted force constants, the lowest optical mode at Γ is 35 cm⁻¹, moving the atoms mostly perpendicular to c, with 85% of its kinetic energy on Nd and 15% on O; and the lowest mode of the waves that double the cell, at A, is 21 cm⁻¹, moving the atoms mostly perpendicular to c, with 52% of its kinetic energy on Nd, 38% on Cs and 11% on O. Under 40 cm⁻¹ the fit can be off by tens of cm⁻¹, and can hide a weak instability. A mode can be low because its atoms are heavy, so these shares needn't show which atom is held most loosely.", "A separate calculation of its harmonic spectrum, by frozen waves, found no imaginary mode at its own wavevectors.", "The remaining notes are on the crystal's structure and ground state.", "Only estimates put some other structures of this formula higher, so one may still be lower. They rest partly on a stored DFT result in VASP's r²SCAN, shifted by a fit to the scale of our DFT code's r²SCAN, and partly on a structure that a learned potential relaxed, and DFT didn't."]}, "run_times": {"this_property": ["Drawing of randomly displaced supercells: 1 s on 4 vCPUs (Intel Xeon).", "Our DFT code, r²SCAN single point, 80 runs: from 9 s (24 atoms, 4 k-points) to 28 s (32 atoms, 8 k-points) on 4 vCPUs (AMD EPYC), summing to 23 min.", "Our DFT code, r²SCAN single point, 2 runs (40 atoms, 12 k-points): 13 s each on 16 vCPUs (AMD EPYC).", "Our DFT code, r²SCAN DFPT permittivity and Born charges with their ground state (8 atoms, 72 k-points, 72-point k-mesh for the field's response in a reduced basis, 200-point k-mesh for the sum of the electric susceptibility): 83 s on 4 vCPUs (AMD EPYC).", "phono3py and FourPhonon, phonon Boltzmann transport with three-phonon scattering and randomly sampled four-phonon processes, after a fit of force constants to given forces (8 atoms, 1,445 three-phonon q-points): 4.5 min on 16 vCPUs (AMD EPYC).", "Together these used 2.9 vCPU-hours."]}}